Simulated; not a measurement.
{"formula": "Cs3Zr7BCl20", "space_group": "R-3c", "property": "electric field gradients and quadrupole couplings", "method": {"name": "r²SCAN+rVV10", "program": "dft", "known_error": "In our tests on 74 crystals, 83 quadrupole couplings of various elements lay typically 10% from the measured ones, and within 25% four times in five, though small ones can be far off."}, "notes": ["The gradients are for atoms at rest. Vzz is the tensor's principal value of largest size. A coupling is the size of eQVzz/h, for the isotope's tabulated quadrupole moment Q (Stone, IAEA, INDC(NDS)-0833, 2021). A site's number counts its element's sites in the structure's order.", "The remaining notes are on the crystal's structure and ground state.", "The gap of a halide in r²SCAN+rVV10 is typically 25 to 35% too narrow, by our tests."], "structure": {"cell": {"a": 12.672, "c": 34.634}, "sites": [["Cs", "18d", 0.5, 0, 0], ["Zr", "6a", 0, 0, 0.25], ["Zr", "36f", 0.0061, 0.1512, 0.0386], ["B", "6b", 0, 0, 0], ["Cl", "12c", 0, 0, 0.179], ["Cl", "18e", 0.1871, 0, 0.25], ["Cl", "18e", 0.6535, 0, 0.25], ["Cl", "36f", 0.006, 0.1655, 0.9152], ["Cl", "36f", 0.0056, 0.4941, 0.1664]], "relaxed_in": "r²SCAN+rVV10", "starting_structure": "a measured one from the Crystallography Open Database"}, "values": {"sites": {"Cs": {"Vzz_1e21_V_per_m2": -2.39, "asymmetry": 0.78, "isotope": "133Cs", "quadrupole_coupling_size_MHz": 0.198, "highest_NQR_line_MHz": 0.04}, "Zr1": {"Vzz_1e21_V_per_m2": -5.48, "asymmetry": 0.0, "isotope": "91Zr", "quadrupole_coupling_size_MHz": 23.3, "highest_NQR_line_MHz": 6.99}, "Zr2": {"Vzz_1e21_V_per_m2": -8.11, "asymmetry": 0.01, "isotope": "91Zr", "quadrupole_coupling_size_MHz": 34.5, "highest_NQR_line_MHz": 10.4}, "B": {"Vzz_1e21_V_per_m2": 0.0}, "Cl1": {"Vzz_1e21_V_per_m2": 4.15, "asymmetry": 0.0, "Vzz_axis": "along c (towards a neighbouring Zr)", "isotope": "35Cl", "quadrupole_coupling_size_MHz": 8.2, "highest_NQR_line_MHz": 4.1}, "Cl2": {"Vzz_1e21_V_per_m2": 6.11, "asymmetry": 0.55, "Vzz_axis": "at right angles to c (towards a neighbouring Zr)", "isotope": "35Cl", "quadrupole_coupling_size_MHz": 12.1, "highest_NQR_line_MHz": 6.33}, "Cl3": {"Vzz_1e21_V_per_m2": 8.28, "asymmetry": 0.16, "Vzz_axis": "at 23° to its shortest bond (to Zr)", "isotope": "35Cl", "quadrupole_coupling_size_MHz": 16.4, "highest_NQR_line_MHz": 8.22}, "Cl4": {"Vzz_1e21_V_per_m2": -5.18, "asymmetry": 0.19, "Vzz_axis": "at 88° to its shortest bond (to Zr)", "isotope": "35Cl", "quadrupole_coupling_size_MHz": 10.2, "highest_NQR_line_MHz": 5.15}, "Cl5": {"Vzz_1e21_V_per_m2": -4.63, "asymmetry": 0.12, "Vzz_axis": "at 85° to its shortest bond (to Zr)", "isotope": "35Cl", "quadrupole_coupling_size_MHz": 9.15, "highest_NQR_line_MHz": 4.59}}}, "ground_state": {"method": "r²SCAN+rVV10", "program": "dft", "energy_above_hull_meV_per_atom": 1, "magnetic_order": "none"}, "notes_on_the_results": {"notes": ["By Löwdin's projections, Cl2's p orbital along the axis of Vzz holds 1.69 electrons, and the two across it 1.83 each on average; Cl3's p orbital along the axis of Vzz holds 1.75 electrons, and the two across it 1.88 each on average; Cl4's p orbital along the axis of Vzz holds 1.86 electrons, and the two across it 1.75 each on average. These counts move charge from anions to cations, so they compare only between sites with like neighbours, and to about 0.03 electron. In our tests an imbalance of under 0.2 electron followed the gradient poorly.", "At B, Vzz is under 0.005 in size, and is counted as zero."]}, "run_times": {"this_property": ["r²SCAN+rVV10 single point with electric field gradients (62 atoms, 3×3×3 k-mesh): 49 s on 16 vCPUs (Intel Xeon).", "r²SCAN+rVV10 single point (62 atoms, 3×3×3 k-mesh): 2.4 min on 16 vCPUs (Intel Xeon).", "Together these used 51 vCPU-minutes."]}}